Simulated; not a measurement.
{"series": "Ag in conducting nitrides, on a non-metal's site", "what_changes": "the host", "about": "These values are gathered from the members' own records, and the series may have further members that aren't given here. A pair of members is compared in the methods that have both. The methods disagree on it if two put it in opposite orders, each by more than any stated margin, and it's otherwise too close to tell if one is within that margin. Signs are counted likewise. A percentage is null where the mean size is within the margin. Agreement between methods doesn't show that they're right.", "quantities": [{"quantity": "the solution energy from the guest's element, with the replaced atom going to its own pure element, in eV", "methods_and_checks": ["Calculated in the DFT code at 0 K, at r²SCAN's structures, which began from a learned potential's search. The other methods are single points. These solution energies haven't been checked against measurements."], "members": [{"member": "TiN (N site)", "r²SCAN": 9.09, "PBEsol": 8.61, "RPBE": 7.87, "optB86b-vdW": 8.58}, {"member": "Ti₂AlN (N site)", "r²SCAN": 10.23, "PBEsol": 9.96, "RPBE": 9.07, "optB86b-vdW": 9.86}, {"member": "Ti₂N (N site)", "r²SCAN": 9.3, "PBEsol": 9.21, "RPBE": 8.34, "optB86b-vdW": 9.04}, {"member": "ordered TiAlN₂ (N site)", "r²SCAN": 11.1, "PBEsol": 10.25, "RPBE": 9.56, "optB86b-vdW": 10.32}, {"member": "ordered Ti₂CN (C site)", "r²SCAN": 6.66, "PBEsol": 6.07, "RPBE": 6.13, "optB86b-vdW": 6.14}, {"member": "ordered Ti₂CN (N site)", "r²SCAN": 8.05, "PBEsol": 7.78, "RPBE": 7.0, "optB86b-vdW": 7.75}, {"member": "V₂N (N site)", "r²SCAN": 8.97, "PBEsol": 9.08, "RPBE": 8.12, "optB86b-vdW": 8.83}, {"member": "hexagonal VN (N site)", "r²SCAN": 12.16, "PBEsol": 12.06, "RPBE": 11.0, "optB86b-vdW": 11.83}, {"member": "ZrN (N site)", "r²SCAN": 8.36, "PBEsol": 8.06, "RPBE": 7.38, "optB86b-vdW": 8.08}, {"member": "Nb₂N (N site)", "r²SCAN": 8.88, "PBEsol": 9.12, "RPBE": 8.14, "optB86b-vdW": 8.94}, {"member": "Nb₄N₃ (N site)", "r²SCAN": 8.65, "PBEsol": 8.7, "RPBE": 7.82, "optB86b-vdW": 8.52}, {"member": "hexagonal NbN (N site)", "r²SCAN": 11.78, "PBEsol": 11.46, "RPBE": 10.65, "optB86b-vdW": 11.39}, {"member": "orthorhombic MoN (N site)", "note": "Its own record lists a doubt.", "r²SCAN": 8.04, "PBEsol": 7.52, "RPBE": 6.89, "optB86b-vdW": 7.52}, {"member": "tetragonal Mo₂N (N site)", "note": "Its own record lists a doubt.", "r²SCAN": 7.58, "PBEsol": 7.81, "RPBE": 6.8, "optB86b-vdW": 7.6}, {"member": "HfN (N site)", "r²SCAN": 9.01, "PBEsol": 8.7, "RPBE": 7.95, "optB86b-vdW": 8.69}, {"member": "Ta₂N (N site)", "r²SCAN": 9.63, "PBEsol": 9.68, "RPBE": 8.74, "optB86b-vdW": 9.51}, {"member": "Ta₄N₅ (N site)", "r²SCAN": 5.16, "PBEsol": 4.9, "RPBE": 4.54, "optB86b-vdW": 4.97}, {"member": "Ta₅N₆ (N site)", "note": "Its own record lists a doubt.", "r²SCAN": 5.14, "PBEsol": 5.08, "RPBE": 4.61, "optB86b-vdW": 5.07}, {"member": "ordered Ta₄N₃ (N site)", "note": "Its own record lists a doubt.", "r²SCAN": 8.84, "PBEsol": 9.03, "RPBE": 8.0, "optB86b-vdW": 8.77}, {"member": "ordered TiTaN₂ (N site)", "r²SCAN": 8.25, "PBEsol": 8.28, "RPBE": 7.4, "optB86b-vdW": 8.15}, {"member": "ε-TaN (N site)", "note": "Its own record lists a doubt.", "r²SCAN": 10.69, "PBEsol": 10.17, "RPBE": 9.48, "optB86b-vdW": 10.18}, {"member": "θ-TaN (N site)", "note": "Its own record lists a doubt.", "r²SCAN": 12.88, "PBEsol": 12.4, "RPBE": 11.56, "optB86b-vdW": 12.33}, {"member": "NbO-type WN (N site)", "r²SCAN": 5.45, "PBEsol": 5.32, "RPBE": 4.89, "optB86b-vdW": 5.37}, {"member": "tetragonal W₂N (N site)", "note": "Its own record lists a doubt.", "r²SCAN": 8.56, "PBEsol": 8.31, "RPBE": 7.44, "optB86b-vdW": 8.23}], "agreement": {"margin": 0.05, "all methods": {"on_each_member's_sign": {"agree": 24, "disagree": 0}, "on_each_pair's_order": {"agree": 258, "disagree": 10, "too_close_to_tell": 8}}, "PBEsol against r²SCAN": {"on_each_member's_sign": {"agree": 24, "disagree": 0}, "on_each_pair's_order": {"agree": 258, "disagree": 9, "too_close_to_tell": 9}, "mean_difference": -0.204, "mean_absolute_difference_as_percent_of_the_mean_size": 3.2, "mean_absolute_difference_in_changes_between_members_as_percent_of_their_mean_size": 14.3}, "RPBE against r²SCAN": {"on_each_member's_sign": {"agree": 24, "disagree": 0}, "on_each_pair's_order": {"agree": 262, "disagree": 5, "too_close_to_tell": 9}, "mean_difference": -0.962, "mean_absolute_difference_as_percent_of_the_mean_size": 10.9, "mean_absolute_difference_in_changes_between_members_as_percent_of_their_mean_size": 13.2}, "optB86b-vdW against r²SCAN": {"on_each_member's_sign": {"agree": 24, "disagree": 0}, "on_each_pair's_order": {"agree": 263, "disagree": 9, "too_close_to_tell": 4}, "mean_difference": -0.283, "mean_absolute_difference_as_percent_of_the_mean_size": 3.3, "mean_absolute_difference_in_changes_between_members_as_percent_of_their_mean_size": 10.6}}}, {"quantity": "the migration barrier of the guest and a vacancy as a pair, along the easiest direction, in eV", "methods_and_checks": ["Calculated in the DFT code at 0 K, at r²SCAN's structures, which began from a learned potential's search. The other methods are single points. In compounds, activation energies were on average 51% off the measured ones, and 9 of 10 were too high. That misses our mark for the values."], "members": [{"member": "TiN (N site)", "r²SCAN": 3.54, "PBEsol": 3.45, "RPBE": 3.14, "optB86b-vdW": 3.46}, {"member": "ordered TiAlN₂ (N site)", "r²SCAN": 3.7, "PBEsol": 3.35, "RPBE": 3.18, "optB86b-vdW": 3.38}, {"member": "hexagonal VN (N site)", "note": "A host atom's hop limits the path, and atoms can take wrong sites well under its top. Cycles with two host atoms on wrong sites weren't tried, so the barrier is an upper bound. Its own record lists a doubt.", "r²SCAN": 3.42, "PBEsol": 3.34, "RPBE": 3.02, "optB86b-vdW": 3.27}, {"member": "ZrN (N site)", "r²SCAN": 3.25, "PBEsol": 3.3, "RPBE": 3.0, "optB86b-vdW": 3.29}, {"member": "hexagonal NbN (N site)", "note": "A host atom's hop limits the path, and atoms can take wrong sites well under its top. Cycles with two host atoms on wrong sites weren't tried, so the barrier is an upper bound. Its own record lists a doubt.", "r²SCAN": 3.14, "PBEsol": 2.82, "RPBE": 2.79, "optB86b-vdW": 2.89}, {"member": "HfN (N site)", "r²SCAN": 3.26, "PBEsol": 3.32, "RPBE": 2.97, "optB86b-vdW": 3.3}, {"member": "ordered TiTaN₂ (N site)", "r²SCAN": 2.81, "PBEsol": 2.9, "RPBE": 2.53, "optB86b-vdW": 2.88}, {"member": "θ-TaN (N site)", "note": "A host atom's hop limits the path, and atoms can take wrong sites well under its top. Cycles with two host atoms on wrong sites weren't tried, so the barrier is an upper bound. Its own record lists a doubt.", "r²SCAN": 3.97, "PBEsol": 3.49, "RPBE": 3.52, "optB86b-vdW": 3.59}], "agreement": {"margin": 0.05, "all methods": {"on_each_member's_sign": {"agree": 8, "disagree": 0}, "on_each_pair's_order": {"agree": 19, "disagree": 2, "too_close_to_tell": 7}}, "PBEsol against r²SCAN": {"on_each_member's_sign": {"agree": 8, "disagree": 0}, "on_each_pair's_order": {"agree": 19, "disagree": 2, "too_close_to_tell": 7}, "mean_difference": -0.14, "mean_absolute_difference_as_percent_of_the_mean_size": 5.6, "mean_absolute_difference_in_changes_between_members_as_percent_of_their_mean_size": 59.9}, "RPBE against r²SCAN": {"on_each_member's_sign": {"agree": 8, "disagree": 0}, "on_each_pair's_order": {"agree": 24, "disagree": 0, "too_close_to_tell": 4}, "mean_difference": -0.367, "mean_absolute_difference_as_percent_of_the_mean_size": 10.9, "mean_absolute_difference_in_changes_between_members_as_percent_of_their_mean_size": 26.1}, "optB86b-vdW against r²SCAN": {"on_each_member's_sign": {"agree": 8, "disagree": 0}, "on_each_pair's_order": {"agree": 23, "disagree": 1, "too_close_to_tell": 4}, "mean_difference": -0.129, "mean_absolute_difference_as_percent_of_the_mean_size": 4.9, "mean_absolute_difference_in_changes_between_members_as_percent_of_their_mean_size": 49.3}}}, {"quantity": "the activation energy at a fixed concentration of vacancies, in eV", "methods_and_checks": ["Calculated in the DFT code at 0 K, at r²SCAN's structures, which began from a learned potential's search. The other methods are single points. In compounds, activation energies were on average 51% off the measured ones, and 9 of 10 were too high. That misses our mark for the values."], "members": [{"member": "TiN (N site)", "r²SCAN": 3.49, "PBEsol": 3.4, "RPBE": 3.11, "optB86b-vdW": 3.43}, {"member": "ordered TiAlN₂ (N site)", "r²SCAN": 2.48, "PBEsol": 2.51, "RPBE": 2.2, "optB86b-vdW": 2.44}, {"member": "hexagonal VN (N site)", "note": "A host atom's hop limits the path, and atoms can take wrong sites well under its top. Cycles with two host atoms on wrong sites weren't tried, so the barrier is an upper bound. Its own record lists a doubt.", "r²SCAN": 2.43, "PBEsol": 2.37, "RPBE": 2.11, "optB86b-vdW": 2.29}, {"member": "ZrN (N site)", "r²SCAN": 3.2, "PBEsol": 3.26, "RPBE": 2.97, "optB86b-vdW": 3.25}, {"member": "hexagonal NbN (N site)", "note": "A host atom's hop limits the path, and atoms can take wrong sites well under its top. Cycles with two host atoms on wrong sites weren't tried, so the barrier is an upper bound. Its own record lists a doubt.", "r²SCAN": 2.38, "PBEsol": 2.01, "RPBE": 2.0, "optB86b-vdW": 2.08}, {"member": "HfN (N site)", "r²SCAN": 3.09, "PBEsol": 3.2, "RPBE": 2.83, "optB86b-vdW": 3.15}, {"member": "ordered TiTaN₂ (N site)", "r²SCAN": 2.57, "PBEsol": 2.11, "RPBE": 2.06, "optB86b-vdW": 2.25}, {"member": "θ-TaN (N site)", "note": "A host atom's hop limits the path, and atoms can take wrong sites well under its top. Cycles with two host atoms on wrong sites weren't tried, so the barrier is an upper bound. Its own record lists a doubt.", "r²SCAN": 2.84, "PBEsol": 2.51, "RPBE": 2.48, "optB86b-vdW": 2.56}], "agreement": {"margin": 0.05, "all methods": {"on_each_member's_sign": {"agree": 8, "disagree": 0}, "on_each_pair's_order": {"agree": 23, "disagree": 2, "too_close_to_tell": 3}}, "PBEsol against r²SCAN": {"on_each_member's_sign": {"agree": 8, "disagree": 0}, "on_each_pair's_order": {"agree": 23, "disagree": 2, "too_close_to_tell": 3}, "mean_difference": -0.139, "mean_absolute_difference_as_percent_of_the_mean_size": 6.7, "mean_absolute_difference_in_changes_between_members_as_percent_of_their_mean_size": 52.8}, "RPBE against r²SCAN": {"on_each_member's_sign": {"agree": 8, "disagree": 0}, "on_each_pair's_order": {"agree": 24, "disagree": 1, "too_close_to_tell": 3}, "mean_difference": -0.34, "mean_absolute_difference_as_percent_of_the_mean_size": 12.1, "mean_absolute_difference_in_changes_between_members_as_percent_of_their_mean_size": 21.1}, "optB86b-vdW against r²SCAN": {"on_each_member's_sign": {"agree": 8, "disagree": 0}, "on_each_pair's_order": {"agree": 24, "disagree": 1, "too_close_to_tell": 3}, "mean_difference": -0.129, "mean_absolute_difference_as_percent_of_the_mean_size": 5.6, "mean_absolute_difference_in_changes_between_members_as_percent_of_their_mean_size": 38.0}}}, {"quantity": "the binding energy of the lowest pair of the guest and a vacancy, positive where they attract, in eV", "methods_and_checks": ["Calculated in the DFT code at 0 K, at r²SCAN's structures, which began from a learned potential's search. The other methods are single points. In compounds, activation energies were on average 51% off the measured ones, and 9 of 10 were too high. That misses our mark for the values."], "members": [{"member": "TiN (N site)", "r²SCAN": 0.04, "PBEsol": 0.04, "RPBE": 0.04, "optB86b-vdW": 0.04}, {"member": "ordered TiAlN₂ (N site)", "r²SCAN": 1.22, "PBEsol": 0.84, "RPBE": 0.97, "optB86b-vdW": 0.94}, {"member": "hexagonal VN (N site)", "note": "A host atom's hop limits the path, and atoms can take wrong sites well under its top. Cycles with two host atoms on wrong sites weren't tried, so the barrier is an upper bound. Its own record lists a doubt.", "r²SCAN": 0.99, "PBEsol": 0.97, "RPBE": 0.91, "optB86b-vdW": 0.98}, {"member": "ZrN (N site)", "r²SCAN": 0.05, "PBEsol": 0.04, "RPBE": 0.03, "optB86b-vdW": 0.03}, {"member": "hexagonal NbN (N site)", "note": "A host atom's hop limits the path, and atoms can take wrong sites well under its top. Cycles with two host atoms on wrong sites weren't tried, so the barrier is an upper bound. Its own record lists a doubt.", "r²SCAN": 0.76, "PBEsol": 0.81, "RPBE": 0.79, "optB86b-vdW": 0.81}, {"member": "HfN (N site)", "r²SCAN": 0.17, "PBEsol": 0.13, "RPBE": 0.15, "optB86b-vdW": 0.15}, {"member": "ordered TiTaN₂ (N site)", "r²SCAN": 0.24, "PBEsol": 0.78, "RPBE": 0.48, "optB86b-vdW": 0.63}, {"member": "θ-TaN (N site)", "note": "A host atom's hop limits the path, and atoms can take wrong sites well under its top. Cycles with two host atoms on wrong sites weren't tried, so the barrier is an upper bound. Its own record lists a doubt.", "r²SCAN": 1.13, "PBEsol": 0.99, "RPBE": 1.05, "optB86b-vdW": 1.03}], "agreement": {"margin": 0.05, "all methods": {"on_each_member's_sign": {"agree": 6, "disagree": 0, "too_close_to_tell": 2}, "on_each_pair's_order": {"agree": 22, "disagree": 2, "too_close_to_tell": 4}}, "PBEsol against r²SCAN": {"on_each_member's_sign": {"agree": 6, "disagree": 0, "too_close_to_tell": 2}, "on_each_pair's_order": {"agree": 22, "disagree": 2, "too_close_to_tell": 4}, "mean_difference": 0.0, "mean_absolute_difference_as_percent_of_the_mean_size": 25.7, "mean_absolute_difference_in_changes_between_members_as_percent_of_their_mean_size": 45.2}, "RPBE against r²SCAN": {"on_each_member's_sign": {"agree": 6, "disagree": 0, "too_close_to_tell": 2}, "on_each_pair's_order": {"agree": 26, "disagree": 1, "too_close_to_tell": 1}, "mean_difference": -0.0225, "mean_absolute_difference_as_percent_of_the_mean_size": 15.7, "mean_absolute_difference_in_changes_between_members_as_percent_of_their_mean_size": 25.4}, "optB86b-vdW against r²SCAN": {"on_each_member's_sign": {"agree": 6, "disagree": 0, "too_close_to_tell": 2}, "on_each_pair's_order": {"agree": 24, "disagree": 1, "too_close_to_tell": 3}, "mean_difference": 0.00125, "mean_absolute_difference_as_percent_of_the_mean_size": 18.9, "mean_absolute_difference_in_changes_between_members_as_percent_of_their_mean_size": 33.1}}}]}